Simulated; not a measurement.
{"formula": "BaTeSe", "space_group": "C2", "property": "band gap", "method": {"name": "HSE06, without phonons or spin–orbit coupling, but for the values that name the coupling", "program": "dft", "known_error": "In our tests on 150 semiconductors to which it gave 1 to 4 eV, HSE06 missed the measured gap by 0.3 eV on average, and was up to about 1 eV too narrow in ionic ones."}, "notes": ["HSE06's band edges were sought on its k-mesh, at points where the ground state's bands lie at or near their edges, and where its own levels pointed to a narrower gap. So a place that symmetry doesn't fix is usually taken from those bands, and is only rough.", "The change that spin–orbit coupling makes to the gap is from HSE06 made self-consistent with it.", "In our tests on 16 gaps under 4 eV, HSE06 with the coupling was 0.2 eV narrower than measured on average, and it can be 1 eV narrower in an ionic crystal.", "Coordinates of k are in the reciprocal axes of the conventional cell."], "structure": {"cell": {"a": 10.221, "b": 5.097, "c": 9.586, "beta": 117.81}, "sites": [["Ba", "2a", 0, 0, 0], ["Ba", "2b", 0, 0.2473, 0.5], ["Te", "4c", 0.1576, 0.4973, 0.279], ["Se", "4c", 0.1509, 0.7379, 0.7793]], "relaxed_in": "r²SCAN+rVV10", "starting_structure": "a calculated one from the Alexandria database"}, "values": {"band_gap_eV": 1.23, "gap_type": "indirect", "valence_top_at": "near k = (0.49, 0.44, −0.67)", "conduction_bottom_at": "zone-boundary point k = (1, 0, 0)", "least_direct_gap_eV": 1.34, "least_direct_gap_at": "zone-boundary point k = (0.5, 0.5, −0.5)", "band_gap_with_spin_orbit_eV": 1.13, "least_direct_gap_with_spin_orbit_eV": 1.24}, "ground_state": {"method": "r²SCAN+rVV10", "program": "dft", "energy_above_hull_meV_per_atom": 101, "band_gap_eV": 0.73, "band_gap_with_spin_orbit_eV": 0.65, "magnetic_order": "none"}, "run_times": {"this_property": ["HSE06 single point with band energies, 2 runs (6 atoms): 13 s (25 k-points, bands at 3 k-points) and 22 s (81 k-points, bands at 9 k-points) on 16 vCPUs (AMD EPYC).", "HSE06+SOC single point with band energies (6 atoms, 25 k-points, bands at 3 k-points): 78 s on 16 vCPUs (AMD EPYC).", "Together these used 30 vCPU-minutes."]}}